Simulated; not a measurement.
{"formula": "Y2Sc2O", "space_group": "P4/mmm", "property": "surface energy and work function", "of": {"face": "(1 1 0)", "termination": "half a plane of Sc2O, with 2 Y at 1.80 Å beneath it as cut"}, "method": {"name": "r²SCAN on a slab", "program": "dft", "known_error": "In our r²SCAN tests, work functions were 0.2 eV too low on average and up to 0.7 (37 faces of 16 crystals), and five elements' mean surface energies within 21% of measurement; compounds' are untested."}, "notes": ["The surface stress is rough: in our test on one face of a metal, it went from 0.8 to 1.9 N/m with the mesh and the thickness.", "The cut leaves half of one plane on each side, and a face that ends in a whole plane can have very different values.", "The cut breaks 26.3 Y–Sc (3.31 Å), 9.9 Sc–Sc (3.59 Å), 6.6 Y–O (2.54 Å) and 6.6 Y–Y (3.59 Å) bonds per nm², for the two new faces together.", "The slab is bare and stoichiometric. A learned potential (PET-OMat) chose its cut and starting positions, from which r²SCAN relaxed it. A reconstruction may have been missed, and no other thickness was tried."], "structure": {"cell": {"a": 5.084, "c": 4.229}, "sites": [["Y", "2e", 0, 0.5, 0.5], ["Sc", "1a", 0, 0, 0], ["Sc", "1c", 0.5, 0.5, 0], ["O", "1b", 0, 0, 0.5]], "relaxed_in": "r²SCAN", "starting_structure": "a calculated one from the Alexandria database", "slab": {"atoms": 40, "thickness_A": 14.4, "surface_cell": {"a": 4.23, "b": 14.38, "gamma": 90.0}}}, "values": {"surface_energy_J_per_m2": 1.18, "work_function_eV": 2.74, "tensile_surface_stress_averaged_over_directions_N_per_m": 1.1, "outer_atoms_move_out_from_slab_middle_A": {"Sc": -0.05, "O": -0.25}}, "ground_state": {"method": "r²SCAN", "program": "dft", "energy_above_hull_meV_per_atom": 82, "magnetic_order": "none"}, "notes_on_the_results": {"notes": ["Another cut of this face gives 1.17 J/m², as the mean of its two sides."]}, "run_times": {"this_property": ["The learned potential PET-OMat, first guess at the structure, which DFT may not use (5 atoms): 9 s on 4 vCPUs (AMD EPYC).", "The learned potential PET-OMat, screening and relaxations of candidate slabs, 3 runs (at most 112 atoms): from 41 s (1 face) to 3.5 min (12 faces) on 16 vCPUs (AMD EPYC), summing to 5.0 min.", "r²SCAN relaxation in a fixed cell, 2 runs (cell with vacuum): 55 s (15 atoms, 72 k-points, 4 steps) and 2.0 min (20 atoms, 64 k-points, 5 steps) on 4 vCPUs (Intel Xeon).", "r²SCAN single point, 4 runs: from 12 s (5 atoms, 1,859 k-points) to 43 s (20 atoms, 121 k-points, cell with vacuum) on 4 vCPUs, summing to 1.9 min.", "r²SCAN relaxation in a fixed cell, 2 runs (cell with vacuum): 45 s (20 atoms, 54 k-points, 4 steps) and 62 s (40 atoms, 27 k-points, 6 steps) on 16 vCPUs (AMD EPYC).", "r²SCAN single point, 3 runs: from 17 s (10 atoms, 988 k-points) to 76 s (40 atoms, 52 k-points, cell with vacuum) on 16 vCPUs (AMD EPYC), summing to 2.1 min.", "r²SCAN single point (5 atoms, 1,976 k-points): 37 s on 4 vCPUs (AMD EPYC).", "Together these used 2.7 vCPU-hours.", "These runs were for 4 cuts of its faces together."]}}